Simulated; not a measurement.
{"formula": "Ca3InP3", "space_group": "Pnma", "property": "point defect", "of": {"defect": "O on P's site", "site": ["P", "4c", 0.1028, 0.25, 0.8865]}, "method": {"name": "r²SCAN supercell at one k-point, searched from several starting structures in PBEsol, corrected for its size, and set against HSE06's band edges", "program": "VASP 6.6.1, with our DFT code for the band edges and the permittivity, and pydefect 0.10.1 for the correction"}, "notes": ["O₂ is taken as no richer than at 1000 K and 1 bar, and all else is at 0 K.", "Only the nearest neighbours are listed, so longer bonds may be left out.", "The remaining notes are on the crystal's structure and ground state.", "The gap in r²SCAN is typically 20 to 30% too narrow, by our tests."], "structure": {"cell": {"a": 12.064, "b": 4.145, "c": 13.512}, "sites": [["Ca", "4c", 0.0665, 0.25, 0.1016], ["Ca", "4c", 0.2698, 0.25, 0.2896], ["Ca", "4c", 0.3471, 0.25, 0.0053], ["In", "4c", 0.0508, 0.25, 0.7], ["P", "4c", 0.0511, 0.25, 0.367], ["P", "4c", 0.1028, 0.25, 0.8865], ["P", "4c", 0.2526, 0.25, 0.6287]], "relaxed_in": "r²SCAN", "starting_structure": "a calculated one from the Materials Project"}, "values": {"host_band_gap_eV": 1.68, "stable_charges": [1, -1], "further_charges_may_be_stable": true, "transition_levels": [{"charges": "+1/-1", "above_valence_band_eV": 0.66, "below_conduction_band_eV": 1.01}], "formation_energy_with_fermi_level_at_valence_band_top_eV": {"+1": 1.06, "0": 1.81, "-1": 2.39}, "formation_energy_with_fermi_level_in_mid_gap_eV": 1.55, "growth_for_these_energies": {"favours_the_defect": "most", "chemical_potentials_from_elements_at_0_K_eV": {"O": -4.8, "P": -1.06}, "in_equilibrium_with": ["solid CaIn₂P₂ from the Materials Project", "solid CaIn₂ from the Materials Project", "solid CaO from the Materials Project"]}, "capture_of_a_carrier": {"charge_before": 1, "captures": "electron", "zero_phonon_line_eV": 0.93, "relaxation_energy_eV": 1.17, "mean_phonon_energy_meV": null, "huang_rhys_factor": null, "classical_barrier_to_nonradiative_capture_eV": null, "emission_peak_if_radiative_eV": null, "emission_width_at_300_K_eV": null}}, "ground_state": {"method": "r²SCAN", "program": "our DFT code", "energy_above_hull_meV_per_atom": 0, "magnetic_order": "none"}, "notes_on_the_results": {"notes": ["Charges from +1 to −1 were calculated, in a supercell of 84 atoms whose images lie 12.1 Å apart. There, at one mean-value k-point, away from Γ, VASP relaxed 14 defect structures with PBEsol, and then, with r²SCAN, the best at each charge that the defect held. A relaxation stops, often at its first step in the second functional, once it is predicted to gain under 4 meV more in the first or 8 meV in the second, and that gain is counted. One that runs out of steps may have up to 50 meV left. The size correction (after Kumagai and Oba) uses a static permittivity of 16 to 22 by axis. Of three sites it is on the one that is lowest at a charge of +1, by 0.15 and 0.70 eV in PBEsol. Its other charges were started only there, and on another site its levels may differ.", "Aligned by the mean electrostatic potential, HSE06's valence-band top lies 0.25 eV below r²SCAN's, and its conduction-band bottom 0.11 eV above r²SCAN's, whose gap is 1.31 eV with the supercell's settings. Unless it is said below, a deep level stays put while those edges move, so its depth changes by that edge's shift.", "The level (+1/−1) takes more than one electron at once, but there the charge 0 lies 0.08 eV higher, so near that a negative U isn't shown.", "At a charge of +1, it has 1 In at 2.28 Å and 3 Ca at 2.36 to 2.49 Å, where P had 1 In at 2.60 Å and 6 Ca at 2.89 to 3.36 Å (of which 3 Ca are now 3.38 to 4.36 Å away), and lies 0.7 Å off the site. At a charge of −1, it has 4 Ca at 2.20 to 2.27 Å, where P had 1 In at 2.60 Å and 6 Ca at 2.89 to 3.36 Å (of which 2 Ca are now 4.12 Å away and 1 In is now 3.51 Å away), and lies 1.3 Å off the site.", "At a charge of +1 the defect can capture an electron from the conduction-band bottom, which frees 0.93 eV. The atoms then rearrange, by 11.1 amu^½ Å in mass-weighted distance, and give 1.17 eV to phonons, which is more than that, so it gives off no light. Of that relaxation, 0.08 eV is the correction for the cell's size, mostly for the ions' polarisation beyond it. The motion and its forces are only those within the cell. An atom moves by 1.5 Å or more, so that distance is too long if a like site lies nearer. By the forces that set off that motion, the phonons' mean energy is 10 meV, and so the Huang–Rhys factor is 115. The two states' parabolas cross 0.01 eV up, which is the classical barrier to capture without light. Any error in HSE06's gap passes into these energies. This capture is at the level (+1/0), 0.74 eV above the valence-band top and 0.93 eV below the conduction-band bottom. That isn't among the levels above, since the state at a charge of 0 misses being stable by 0.08 eV where it comes nearest. In that state, with one unpaired electron and 35% of the atoms' spin on one In, it has 4 Ca at 2.25 to 2.31 Å, where P had 1 In at 2.60 Å and 6 Ca at 2.89 to 3.36 Å (of which 2 Ca are now 4.06 Å away and 1 In is now 3.59 Å away), and lies 1.2 Å off the site. One pair of parabolas doesn't describe so long a move, so the phonons' energy, the Huang–Rhys factor and the barrier can't be trusted. In our tests in GaN, this method's emission peaks were 0.15 to 0.9 eV too low."], "on_the_method": {"known_error": "Twenty donors' levels were 0.15 eV from measured ones on average, but the seven deeper than 0.1 eV were 0.4 off and the worst 1.4; formation energies were 0.5 eV off for Schottky and Frenkel pairs, nearly all in halides, and a like calculation of neutral oxygen vacancies was 0.8 eV off."}}, "run_times": {"this_property": ["Our DFT code, r²SCAN single point (28 atoms, 20 k-points): 23 s on 4 vCPUs (Intel Xeon 6975P-C).", "Our DFT code, HSE06 single point with band energies (28 atoms, 12 k-points, bands at 1 k-point): 2.0 min on 32 vCPUs (Intel Xeon).", "Our DFT code, r²SCAN single point with band energies (28 atoms, 32 k-points, bands at 4 k-points): 13 s on 16 vCPUs (Intel Xeon).", "Our DFT code, r²SCAN DFPT Γ-point phonons, permittivity and Born charges with their ground state (28 atoms, 40 k-points, 176-point k-mesh for the density and further k-points of its own for the field's response): 7.5 min on 16 vCPUs (AMD EPYC).", "pydefect, finite-size charge corrections, 16 runs: 2 to 4 s each on 4 vCPUs (AMD EPYC), summing to 39 s.", "Its runs, timed or not, include those on the perfect crystal, and any on an element, but not those behind its hull of competing phases."]}}